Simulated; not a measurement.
{"title": "SiH₄(g) → SiH₃* + H*, at two bonded surface atoms (bare Ga and bare Sb) on GaSb(110)", "sort": "dissociative adsorption", "process": "epitaxy on GaSb from the vapour, or its doping, pretreatment or contamination", "equation": "SiH₄(g) → SiH₃* + H*", "surface": "GaSb(110): unreconstructed, and the face of cleavage rather than the usual one of growth. It is clean. The site is two bonded surface atoms (Ga and Sb), which are bare. In the equation, * marks a group on the surface.", "molecules": ["silane"], "series": [{"series": "dissociative adsorption, as the crystal changes (reaction: SiH₄(g) → SiH₃* + H*; face: (110); cover of the other sites: none; site: two bonded surface atoms)", "what_changes": "the crystal", "here": "GaSb, at two bonded surface atoms (bare Ga and bare Sb)"}, {"series": "dissociative adsorption, as the reaction changes (crystal: GaSb; face: (110); cover of the other sites: none; at two bonded surface atoms (bare Ga and bare Sb))", "what_changes": "the reaction", "here": "SiH₄(g) → SiH₃* + H*"}], "method": {"slab": "The slab has 5 atomic layers, and was built at the bulk's r²SCAN+rVV10 lattice constants. Its lowest layer is held, as is the underside's ending of H. The top's reconstruction and cover were chosen, and weren't tested against others. For this record DFT relaxed all but the 24 held atoms of the slab's 72 (Ga₃₀Sb₃₀H₁₂), in a periodic cell of 12.95 by 12.21 Å at 90° (1.58 nm²) that is 25 Å high.", "dft": "Plane-wave PAW DFT in our DFT code, with a cutoff of 510 eV (around which the plane waves fade out), a 2×2 mesh of k-points shifted from Γ by 0.5 and 0.5 of a step, Gaussian smearing of 0.02 eV and a dipole correction. Each gas is one molecule in a box, at the same cutoff. Structures were converged on r²SCAN+rVV10's own forces, to 0.03 eV/Å unless a doubt says otherwise, by our optimiser, in which a learned potential only chooses the next point. Each energy is then a single point with a search for lower electronic states, magnetic ones included. The values in HSE06-D3(BJ), rev-vdW-DF2, RPBE and ωB97M-V are such single points on r²SCAN+rVV10's structures, and not those methods' own minima or saddles. RPBE has no dispersion term, so can put a state that dispersion binds, as it does a large adsorbed molecule, far too high.", "search": "Paths were searched with the potential PET-MAD (PET-MAD-S 1.6, learned from r²SCAN without spin), with D3(BJ) added. From 2 choices of reacting atoms it relaxed 100 poses with the bonds half made, tried to climb from 15 of them to saddles, and drove the bonds from 10 other starts, and found 20 paths, repeats included. The choices were of these sorts: SiH₃ goes to the Ga atom and H to the Sb atom; SiH₃ goes to the Sb atom and H to the Ga atom. 3 of the lowest paths were then tried in DFT. The record gives one that runs downhill from the gas if there is one, and otherwise the lowest, preferring those without side reactions. Each saddle has a negative curvature in DFT, and was followed down on both sides. A lower path, or another reaction altogether, may exist. Any barrier between the gas and the path's start wasn't searched for in DFT.", "zero_point_terms": "They are harmonic, from the vibrations of 11 atoms at and around the reacting bonds, with all the others held. Each is for r²SCAN+rVV10's own states, and needn't suit a method whose value is between others.", "warnings": "The optimiser's points go through the program's interface for dynamics, which can warn of a trajectory's energy whenever the search jumps to an unrelated structure. A real change of electronic state at a given structure shows against its single point, and is then listed as a doubt."}, "known_errors": ["This sort of step missed our check against measurements. Against 3 measured activation energies of hydrides' and HCl's sticking on Si(001) and Ge(001), with zero-point terms added and the lowest of our mechanisms for each, r²SCAN+rVV10 was off by 0.33 eV on average (98% of their mean size), and too low in each. On the same structures the error was 0.26 eV (77%) in HSE06-D3(BJ), 0.21 eV (62%) in rev-vdW-DF2, 0.19 eV (57%) in RPBE. An apparent activation energy of sticking is only a rough measure of the saddle's energy from the gas.", "In 94 random steps of this kind, a second search with two to four times the tries found a path more than 0.1 eV lower, or one with no barrier, in 6, where barriers averaged 1.0 eV. Six slower ones hadn't ended, and neither search can find a mechanism that wasn't among its routes.", "On our structures, mostly of non-metals, VASP's single points repeated 133 of r²SCAN+rVV10's barriers to 0.008 eV on average (1% of their mean size), and 159 reaction energies to 0.012 eV (1%). A finer k-mesh moved such values by under 0.01 eV on average (under 1%), and by 0.17 eV at most.", "Energies are electronic ones, extrapolated to no smearing, with no zero-point, thermal or entropy terms and no spin–orbit coupling. They hold for this slab and coverage, and the slab's size wasn't varied for this case."], "reacting_bonds": {"site_and_mechanism": "SiH₃ goes to the Ga atom and H to the Sb atom", "bonds_to_form": ["Si73–Ga8", "H74–Sb4"], "bonds_to_break": ["Si73–H74"]}, "outcome": "One saddle was found on the path.", "values": [{"quantity": "barrier", "definition": "The energy of the saddle less that of the path's start.", "eV": {"r²SCAN+rVV10": 1.15, "HSE06-D3(BJ)": 1.19, "rev-vdW-DF2": 1.14, "RPBE": 1.18, "ωB97M-V": 1.47}, "agreement": "The slab's 4 methods with dispersion span 0.33 eV, or 29% of r²SCAN+rVV10's value.", "zero_point_term_to_add_eV": {"r²SCAN+rVV10": -0.08}}, {"quantity": "saddle's energy from the gas", "definition": "The energy of the saddle less that of the reactants apart. It's negative where the saddle lies below the gas's level.", "eV": {"r²SCAN+rVV10": 0.82, "HSE06-D3(BJ)": 0.73, "rev-vdW-DF2": 0.87, "RPBE": 1.3, "ωB97M-V": 1.09}, "agreement": "The slab's 4 methods with dispersion agree on the sign, and span 0.36 eV, or 44% of r²SCAN+rVV10's value. RPBE, without dispersion, has the same sign as r²SCAN+rVV10.", "zero_point_term_to_add_eV": {"r²SCAN+rVV10": -0.05}}, {"quantity": "reverse barrier", "definition": "The energy of the saddle less that of the path's end.", "eV": {"r²SCAN+rVV10": 0.64, "HSE06-D3(BJ)": 0.69, "rev-vdW-DF2": 0.6, "RPBE": 0.6, "ωB97M-V": 0.92}, "agreement": "The slab's 4 methods with dispersion span 0.32 eV, or 50% of r²SCAN+rVV10's value.", "zero_point_term_to_add_eV": {"r²SCAN+rVV10": -0.03}}, {"quantity": "largest rise", "definition": "Each method's own largest rise from one state to a later one, between the reactants and the products, among the states that it calculated. In r²SCAN+rVV10 it's from the path's start to the saddle.", "eV": {"r²SCAN+rVV10": 1.15, "HSE06-D3(BJ)": 1.19, "rev-vdW-DF2": 1.14, "RPBE": 1.3, "ωB97M-V": 1.47}, "agreement": "The slab's 4 methods with dispersion span 0.33 eV, or 29% of r²SCAN+rVV10's value.", "zero_point_term_to_add_eV": {"r²SCAN+rVV10": -0.08}}, {"quantity": "adsorption energy", "definition": "The energy of the path's start less that of the reactants apart. It's negative where the gas binds, before it reacts. Only places near the reacting sites were searched.", "eV": {"r²SCAN+rVV10": -0.33, "HSE06-D3(BJ)": -0.45, "rev-vdW-DF2": -0.27, "RPBE": 0.12, "ωB97M-V": -0.37}, "agreement": "The slab's 4 methods with dispersion agree on the sign, and span 0.18 eV, or 55% of r²SCAN+rVV10's value. RPBE, without dispersion, has the opposite sign to r²SCAN+rVV10.", "zero_point_term_to_add_eV": {"r²SCAN+rVV10": 0.03}}, {"quantity": "reaction energy", "definition": "The energy of the path's end less that of the reactants apart. It's negative where the step releases energy. The product is the minimum in which this path ends, and may not be the lowest.", "eV": {"r²SCAN+rVV10": 0.19, "HSE06-D3(BJ)": 0.05, "rev-vdW-DF2": 0.27, "RPBE": 0.7, "ωB97M-V": 0.18}, "agreement": "The slab's 4 methods with dispersion agree on the sign, and span 0.22 eV, or 116% of r²SCAN+rVV10's value. RPBE, without dispersion, has the same sign as r²SCAN+rVV10.", "zero_point_term_to_add_eV": {"r²SCAN+rVV10": -0.02}}, {"quantity": "reaction energy to the lowest product found", "definition": "The same equation's energy, to the lowest product of a separate search over sites and conformers, which a learned potential proposed and DFT relaxed. No path to that product was calculated. This case's series take this value. Its route or site, before it relaxed: SiH₃ goes to the Sb atom and H to the Ga atom. In it Sb4 is bonded to Si73, Ga7, Ga16 and Ga8; Ga8 is bonded to H74, Sb5, Sb20 and Sb4; Si73 is bonded to H77, H75, H76 and Sb4; H74 is bonded to Ga8.", "eV": {"r²SCAN+rVV10": -0.48, "HSE06-D3(BJ)": -0.67, "rev-vdW-DF2": -0.32, "RPBE": 0.13, "ωB97M-V": -0.55}, "agreement": "The slab's 4 methods with dispersion agree on the sign, and span 0.35 eV, or 73% of r²SCAN+rVV10's value. RPBE, without dispersion, has the opposite sign to r²SCAN+rVV10."}], "rate_constants": {"about": "log₁₀ of rates in s⁻¹ over one saddle at one site, by harmonic transition-state theory. Each takes its method's energies, and r²SCAN+rVV10's quantum vibrations of the atoms that the zero-point terms cover, with those under 50 cm⁻¹ raised to that. The spread is that of the methods with dispersion. It isn't the whole error, since tunnelling, other paths, anharmonic motion and the other atoms' entropy are left out. None is given where a barrier is too low for the theory, or from a molecule that the method binds by under 3kT. They haven't been checked against measurements, and aren't rates of growth or etching.", "tables": [{"of": "From the gas over the saddle. It's for a free site and an ideal gas at 1 Torr, and holds while adsorbed molecules mostly desorb again. None is given where they would mostly fill the site.", "rates": [{"celsius": 400, "log10_per_second": {"r²SCAN+rVV10": -2.6, "HSE06-D3(BJ)": -2.0, "rev-vdW-DF2": -3.0, "RPBE": -6.2, "ωB97M-V": -4.7}, "spread_in_decades": 2.7}, {"celsius": 550, "log10_per_second": {"r²SCAN+rVV10": -1.4, "HSE06-D3(BJ)": -0.9, "rev-vdW-DF2": -1.7, "RPBE": -4.4, "ωB97M-V": -3.1}, "spread_in_decades": 2.2}, {"celsius": 700, "log10_per_second": {"r²SCAN+rVV10": -0.6, "HSE06-D3(BJ)": -0.1, "rev-vdW-DF2": -0.8, "RPBE": -3.1, "ωB97M-V": -2.0}, "spread_in_decades": 1.9}]}, {"of": "From the path's start over the saddle. The molecule can desorb instead, so this doesn't rank gases by how readily they react.", "rates": [{"celsius": 400, "log10_per_second": {"r²SCAN+rVV10": 4.2, "HSE06-D3(BJ)": 3.9, "rev-vdW-DF2": 4.2, "RPBE": null, "ωB97M-V": 1.8}, "spread_in_decades": 2.4}, {"celsius": 550, "log10_per_second": {"r²SCAN+rVV10": 5.6, "HSE06-D3(BJ)": 5.4, "rev-vdW-DF2": 5.7, "RPBE": null, "ωB97M-V": 3.7}, "spread_in_decades": 2.0}, {"celsius": 700, "log10_per_second": {"r²SCAN+rVV10": 6.7, "HSE06-D3(BJ)": 6.5, "rev-vdW-DF2": null, "RPBE": null, "ωB97M-V": 5.0}}]}, {"of": "Backwards from the path's end over the saddle.", "rates": [{"celsius": 400, "log10_per_second": {"r²SCAN+rVV10": 8.0, "HSE06-D3(BJ)": 7.6, "rev-vdW-DF2": 8.2, "RPBE": 8.2, "ωB97M-V": 5.9}, "spread_in_decades": 2.3}, {"celsius": 550, "log10_per_second": {"r²SCAN+rVV10": 8.8, "HSE06-D3(BJ)": 8.5, "rev-vdW-DF2": 9.0, "RPBE": 9.0, "ωB97M-V": 7.1}, "spread_in_decades": 1.9}, {"celsius": 700, "log10_per_second": {"r²SCAN+rVV10": 9.4, "HSE06-D3(BJ)": 9.1, "rev-vdW-DF2": 9.6, "RPBE": 9.6, "ωB97M-V": 7.9}, "spread_in_decades": 1.7}]}]}, "states": {"about": "All of these are r²SCAN+rVV10's, unless a key names another method. An atom's number is its place in the cell, and a bonded neighbour is any atom within about 1.3 times the sum of the covalent radii, which at a saddle can be a mere contact. Energies count from the surface before the step, with any arriving gas far away. An imaginary wavenumber is from DFT's curvature along a direction that the optimiser's model gave, so its size is a lower limit. Stiff vibrations are the harmonic ones above 1300 cm⁻¹, of the atoms around the reacting bonds alone. A slab's gap and edges are those of the whole thin slab at its k-points, surface states and underside included, so they aren't the material's own. Those points omit Γ, so they can overstate even the slab's gap, and serve only to compare states. Where a molecule has no bound empty level, its LUMO is a state of its box. The dipole is the whole cell's, and is positive where its positive end is on top.", "in_order": [{"state": "the surface before the step", "is": "a minimum", "bonded_neighbours_Å": {"Sb4": "Ga7 2.63, Ga8 2.63, Ga16 2.67", "Ga8": "Sb20 2.61, Sb5 2.63, Sb4 2.63"}, "bader_charges_e": {"Sb4": -0.29, "Ga8": 0.33}, "gap_eV": {"r²SCAN+rVV10": 1.35, "HSE06-D3(BJ)": 1.69}, "band_edges_from_the_vacuum_eV": {"r²SCAN+rVV10": {"highest_filled": -5.06, "lowest_empty": -3.72}, "HSE06-D3(BJ)": {"highest_filled": -5.2, "lowest_empty": -3.51}}, "dipole_e_Å": 0.03}, {"state": "the arriving gas", "is": "a molecule of SiH₄", "lengths_Å": {"Si73–H74": 1.48}, "stiff_vibrations_per_cm": [2237, 2242, 2243, 2244], "bonded_neighbours_Å": {"Si73": "H76 1.48, H75 1.48, H74 1.48, H77 1.48", "H74": "Si73 1.48"}, "bader_charges_e": {"Si73": 2.77, "H74": -0.69}, "homo_lumo_gap_eV": {"r²SCAN+rVV10": 8.81, "HSE06-D3(BJ)": 9.0}}, {"state": "the path's start", "is": "a minimum", "energy_eV": -0.33, "lengths_Å": {"Si73–Ga8": 3.38, "H74–Sb4": 3.76, "Si73–H74": 1.51}, "stiff_vibrations_per_cm": [2060, 2238, 2248, 2260], "bonded_neighbours_Å": {"Sb4": "Ga7 2.62, Ga8 2.64, Ga16 2.67", "Ga8": "Sb20 2.62, Sb4 2.64, Sb5 2.64", "Si73": "H77 1.48, H75 1.48, H76 1.48, H74 1.51", "H74": "Si73 1.51"}, "bader_charges_e": {"Sb4": -0.3, "Ga8": 0.37, "Si73": 2.75, "H74": -0.7, "sum over the atoms from the gas": -0.01}, "gap_eV": {"r²SCAN+rVV10": 1.37, "HSE06-D3(BJ)": 1.72}, "dipole_e_Å": 0.18}, {"state": "the saddle", "is": "a saddle", "energy_eV": 0.82, "lengths_Å": {"Si73–Ga8": 2.52, "H74–Sb4": 2.12, "Si73–H74": 2.0}, "angles_deg": {"H74–Si73–Ga8": 42, "Si73–H74–Sb4": 156}, "imaginary_wavenumber_per_cm": 648, "stiff_vibrations_per_cm": [1427, 2175, 2206, 2220], "bonded_neighbours_Å": {"Sb4": "H74 2.12, Ga7 2.63, Ga16 2.68, Ga8 2.94", "Ga8": "H74 1.70, Si73 2.52, Sb20 2.60, Sb5 2.62, Sb4 2.94", "Si73": "H75 1.48, H76 1.49, H77 1.49, Ga8 2.52", "H74": "Ga8 1.70, Sb4 2.12"}, "bader_charges_e": {"Sb4": -0.16, "Ga8": 0.34, "Si73": 2.09, "H74": -0.31, "sum over the atoms from the gas": -0.26}, "gap_eV": {"r²SCAN+rVV10": 1.39, "HSE06-D3(BJ)": 1.74}, "dipole_e_Å": 0.03}, {"state": "the path's end", "is": "a minimum", "energy_eV": 0.19, "lengths_Å": {"Si73–Ga8": 2.41, "H74–Sb4": 1.78, "Si73–H74": 3.45}, "stiff_vibrations_per_cm": [1623, 2187, 2199, 2221], "bonded_neighbours_Å": {"Sb4": "H74 1.78, Ga7 2.63, Ga16 2.68", "Ga8": "H74 1.88, Si73 2.41, Sb20 2.63, Sb5 2.63", "Si73": "H75 1.48, H77 1.49, H76 1.49, Ga8 2.41", "H74": "Sb4 1.78, Ga8 1.88"}, "bader_charges_e": {"Sb4": 0.1, "Ga8": 0.35, "Si73": 2.02, "H74": -0.38, "sum over the atoms from the gas": -0.43}, "gap_eV": {"r²SCAN+rVV10": 1.38, "HSE06-D3(BJ)": 1.73}, "dipole_e_Å": -0.01, "other_bonds_since_the_reactants": "Ga8–H74 formed, and Sb4–Ga8 parted"}]}, "structures": {"about": "Positions in Å of the reacting groups and the atoms that hold them, with the vacuum along +z. The slab is periodic in its plane, so two bonded atoms may be printed a cell apart. The minima and saddles are r²SCAN+rVV10's.", "the path's start": "Sb4 2.17 4.29 16.30; Sb5 6.48 4.27 16.28; Ga7 0.00 5.57 15.54; Ga8 4.33 5.64 15.59; Ga16 2.16 3.02 13.95; Sb20 4.32 7.56 13.82; Si73 4.92 7.23 18.52; H74 4.42 7.19 17.10; H75 4.41 8.47 19.13; H76 4.39 6.04 19.21; H77 6.40 7.21 18.48", "the saddle": "Sb4 2.16 4.24 16.29; Sb5 6.48 4.17 16.29; Ga7 -0.01 5.54 15.56; Ga8 4.56 5.86 15.77; Ga16 2.18 3.05 13.90; Sb20 4.29 7.55 13.82; Si73 4.54 6.97 18.04; H74 3.29 5.93 16.90; H75 3.57 8.07 18.26; H76 4.36 5.92 19.08; H77 5.93 7.52 18.15", "the path's end": "Sb4 2.07 4.27 16.25; Sb5 6.45 4.25 16.28; Ga7 -0.11 5.55 15.52; Ga8 4.74 6.25 16.07; Ga16 2.12 2.97 13.90; Sb20 4.37 7.57 13.84; Si73 4.37 7.24 18.23; H74 3.08 5.54 15.53; H75 4.05 8.69 18.23; H76 3.27 6.52 18.93; H77 5.62 7.04 19.02"}, "run_times": ["relaxations with the learned potential PET-MAD and D3(BJ) (72 atoms): 19 s on 8 vCPUs (AMD EPYC).", "search for the step's paths with the learned potential PET-MAD and D3(BJ) (77 atoms): 622 s on 16 vCPUs (AMD EPYC).", "r²SCAN+rVV10 relaxation in our DFT code, with the learned potential PET-MAD choosing the steps, 5 runs (72 to 77 atoms): 75 to 219 s each on 16 vCPUs (AMD EPYC, Intel Xeon).", "r²SCAN+rVV10 single point in our DFT code, with a search for lower electronic states, 8 runs (72 to 77 atoms): 120 to 354 s each on 16 vCPUs (AMD EPYC, AMD EPYC 9755, Intel Xeon).", "r²SCAN+rVV10 relaxation of a molecule in our DFT code, with the learned potential PET-MAD choosing the steps (5 atoms): 19 s on 8 vCPUs (AMD EPYC).", "r²SCAN+rVV10 single point of a molecule in our DFT code, with a search for lower electronic states (5 atoms): 20 s on 8 vCPUs (AMD EPYC).", "r²SCAN+rVV10 search for saddles and their ends in our DFT code, with the learned potential PET-MAD choosing the steps (77 atoms): 1,258 s on 16 vCPUs (Intel Xeon).", "rev-vdW-DF2 single point of a molecule in our DFT code, with a search for lower electronic states (5 atoms): 10 s on 8 vCPUs (AMD EPYC).", "RPBE single point of a molecule in our DFT code, with a search for lower electronic states (5 atoms): 6 s on 8 vCPUs (AMD EPYC).", "HSE06-D3(BJ) single point of a molecule in our DFT code, with a search for lower electronic states (5 atoms): 15 s on 8 vCPUs (AMD EPYC).", "ωB97M-V single point of a molecule in our DFT code, with a search for lower electronic states (5 atoms): 37 s on 8 vCPUs (AMD EPYC).", "rev-vdW-DF2 single point in our DFT code, with a search for lower electronic states, 2 runs (72 to 77 atoms): 119 to 244 s each on 16 vCPUs (Intel Xeon).", "RPBE single point in our DFT code, with a search for lower electronic states, 2 runs (72 to 77 atoms): 97 to 111 s each on 16 vCPUs (AMD EPYC, Intel Xeon 6975P-C).", "HSE06-D3(BJ) single point in our DFT code, with a search for lower electronic states, 2 runs (72 to 77 atoms): 32 to 39 s each on one H100.", "ωB97M-V single point in our DFT code, with a search for lower electronic states, 2 runs (72 to 77 atoms): 69 to 73 s each on one H100.", "rev-vdW-DF2 single points on 3 structures in our DFT code, with a search for lower electronic states (77 atoms): 494 s on 16 vCPUs (Intel Xeon).", "RPBE single points on 3 structures in our DFT code, with a search for lower electronic states (77 atoms): 187 s on 16 vCPUs (AMD EPYC).", "HSE06-D3(BJ) single points on 3 structures in our DFT code, with a search for lower electronic states (77 atoms): 70 s on one H100.", "ωB97M-V single points on 3 structures in our DFT code, with a search for lower electronic states (77 atoms): 223 s on one H100.", "r²SCAN+rVV10 force constants by finite differences in our DFT code, 4 runs (72 to 77 atoms): 1,025 to 2,180 s each on 16 vCPUs (AMD EPYC, AMD EPYC 9755, Intel Xeon).", "r²SCAN+rVV10 force constants by finite differences in our DFT code (5 atoms): 48 s on 8 vCPUs (AMD EPYC).", "search for the lowest product with the learned potential PET-MAD and D3(BJ) (77 atoms): 202 s on 16 vCPUs (AMD EPYC)."]}